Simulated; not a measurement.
{"formula": "V4SiTe8", "space_group": "F-43m", "property": "lattice thermal conductivity", "of": {"temperature_K": 300}, "method": {"name": "harmonic phonons by finite displacements in r²SCAN+rVV10", "program": "Our DFT code for the forces and phonopy 4.13 for the interpolation, with our own scripts for the force constants and sums", "known_error": "In our tests of r²SCAN, 11 of 136 crystals with a measured structure had an imaginary mode, and in 7 crystals whose lowest mode was at 20i to 73i cm⁻¹, VASP's lay within 9 cm⁻¹ of it."}, "notes": ["The electrons are smeared by 0.15 eV, which weakens any anomaly that comes from the Fermi surface.", "The k-points can move a metal's low modes far: in our tests a denser mesh raised one by half in one metal, and made a large imaginary one real in another.", "The values leave out spin–orbit coupling.", "The remaining notes are on the crystal's structure and ground state.", "r²SCAN+rVV10 can give a metal moments that are too large, or that the real one lacks, and can choose the wrong order."], "caution": "Some of these results are doubtful; see the notes after them.", "values": {"conductivity_W_per_m_K": null}, "structure": {"cell": {"a": 11.057}, "sites": [["V", "16e", 0.3916, 0.3916, 0.3916], ["Si", "4a", 0, 0, 0], ["Te", "16e", 0.1356, 0.1356, 0.1356], ["Te", "16e", 0.6307, 0.6307, 0.6307]], "relaxed_in": "r²SCAN+rVV10", "starting_structure": "a calculated one, made by putting other elements into a structure from the Materials Project or the Crystallography Open Database and relaxing it with the learned potential PET-OMat"}, "ground_state": {"method": "r²SCAN+rVV10", "program": "our DFT code", "energy_above_hull_meV_per_atom": 71, "magnetic_order": "ferromagnetic"}, "notes_on_the_results": {"notes": ["No conductivity was calculated, since the Boltzmann equation needs every phonon to be real.", "The imaginary modes weren't calculated again with more k-points, although too few can make one where the bands are steep.", "There are imaginary modes at 3 of the 3 wavevectors that were calculated. The lowest calculated mode is 158i cm⁻¹ at Γ. It has 93% of its kinetic energy on V. V moves furthest. So in r²SCAN the crystal would distort at 0 K, but that functional can invent such a mode in a magnetic metal. In our test it gave a stable ferromagnet (hcp Co) a mode of about 250i cm⁻¹ in two codes, where PBEsol has a real one at 266 cm⁻¹. But 13% of the modes in its spectrum are imaginary, against 1% in that test."]}, "run_times": {"this_property": ["Our DFT code, r²SCAN+rVV10 single point (13 atoms, 128 k-points, spin-polarised): 34 s on 4 vCPUs (AMD EPYC).", "Our DFT code, r²SCAN+rVV10 single point, 23 runs (spin-polarised): from 53 s (13 atoms, 128 k-points) to 3.0 min (26 atoms, 64 k-points) on 16 vCPUs (AMD EPYC), summing to 50 min.", "phonopy, phonon spectrum and thermal properties from given force constants (13 atoms): 2 s on 4 vCPUs (AMD EPYC).", "phonopy, phonon density of states from given force constants (13 atoms): 2 s on 4 vCPUs (AMD EPYC).", "Together these used 13 vCPU-hours."]}}